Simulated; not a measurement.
{"formula": "SnTe3O8", "space_group": "Ia-3", "property": "Mössbauer parameters", "of": {"nucleus": "119Sn"}, "method": {"name": "r²SCAN", "program": "dft", "known_error": "In our tests its isomer shifts missed 27 measured ones by 0.12 mm/s on average, and its splittings were typically a quarter off, and too large for tin(II)."}, "notes": ["The parameters are for atoms at rest. Velocities are for the γ ray of 23.87 keV. The splitting has the sign of eQVzz, for the excited level's tabulated quadrupole moment Q of −132 mb (Stone, IAEA, INDC(NDS)-0833, 2021).", "The isomer shift is against CaSnO₃ or SnO₂, from the density at the nucleus by a straight line that is fitted to the measured shifts of 27 sites. How well it ranks similar crystals hasn't been tested.", "Spin–orbit coupling is left out, which can move the gradients at and beside Sn and Te. In our tests it moved some heavy elements' by next to nothing, and Bi's in Bi₂Se₃ by over half.", "The remaining notes are on the crystal's structure and ground state.", "The gap in r²SCAN is typically 20 to 30% too narrow, by our tests."], "values": {"sites": {"Sn": {"isomer_shift_mm_per_s": -0.05, "quadrupole_splitting_mm_per_s": 0.02, "Vzz_1e21_V_per_m2": -0.194, "asymmetry": 0, "Vzz_axis": "along ⟨111⟩"}}}, "structure": {"cell": {"a": 11.256}, "sites": [["Sn", "8a", 0, 0, 0], ["Te", "24d", 0.2024, 0, 0.25], ["O", "16c", 0.1662, 0.1662, 0.1662], ["O", "48e", 0.0674, 0.1391, 0.5966]], "relaxed_in": "r²SCAN", "starting_structure": "a measured one from the Crystallography Open Database"}, "ground_state": {"method": "r²SCAN", "program": "dft", "energy_above_hull_meV_per_atom": 0, "magnetic_order": "none"}, "notes_on_the_results": {"notes": ["By Löwdin's projections, Sn's valence shell holds 0.80 s and 1.46 p electrons, of which the p orbital along the axis of Vzz holds 0.49 electrons, and the two across it 0.49 each on average. These counts move charge from anions to cations, so they compare only between sites with like neighbours, and to about 0.03 electron. In our tests an imbalance of under 0.2 electron followed the gradient poorly. In a few test crystals an s electron was worth about +3.6 mm/s of shift, and a p electron −0.4."]}, "run_times": {"this_property": ["r²SCAN single point with electric field gradients (48 atoms, 4×4×4 k-mesh): 13 s on 16 vCPUs (AMD EPYC).", "r²SCAN single point (48 atoms, 4×4×4 k-mesh): 22 s on 16 vCPUs (AMD EPYC).", "Together these used 9.3 vCPU-minutes."]}}